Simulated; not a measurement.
{"formula": "Ga2SnSe4", "space_group": "Cccm", "property": "point defect", "of": {"defect": "Se vacancy", "site": ["Se", "8l", 0.2325, 0.9227, 0]}, "method": {"name": "r²SCAN+rVV10 supercell at one k-point, searched from several starting structures in PBEsol, corrected for its size, and set against HSE06's band edges", "program": "VASP 6.6.1, with our DFT code for the band edges and the permittivity, and pydefect 0.10.1 for the correction", "known_error": "Seven anion vacancies' levels were 0.6 eV from measured ones on average; formation energies were 0.5 eV off for Schottky and Frenkel pairs, nearly all in halides, and a like calculation of neutral oxygen vacancies was 0.8 eV off."}, "notes": ["Only the nearest neighbours are listed, so longer bonds may be left out.", "The remaining notes are on the crystal's structure and ground state.", "The gap in r²SCAN+rVV10 is typically 20 to 30% too narrow, by our tests."], "caution": "Some of these results are doubtful; see the notes after them.", "values": {"host_band_gap_eV": 2.02, "stable_charges": [2, 0], "further_charges_may_be_stable": true, "transition_levels": [{"charges": "+2/0", "above_valence_band_eV": 0.79, "below_conduction_band_eV": 1.22}], "formation_energy_with_fermi_level_at_valence_band_top_eV": {"+2": -0.16, "0": 1.43}, "formation_energy_with_fermi_level_in_mid_gap_eV": 1.43, "growth_for_these_energies": {"favours_the_defect": "most", "chemical_potentials_from_elements_at_0_K_eV": {"Se": -0.8}, "in_equilibrium_with": ["the phases into which the crystal would decompose, in its place", "solid Ga₄SnSe₇", "solid Ga₂Sn₂Se₅ (structure by analogy)", "solid GaSe from the Materials Project"]}, "opposite_growth": {"chemical_potentials_from_elements_at_0_K_eV": {"Se": -0.36}, "in_equilibrium_with": ["the phases into which the crystal would decompose, in its place", "solid Ga₄SnSe₇", "solid Ga₂Sn₂Se₅ (structure by analogy)", "solid SnSe₂ from the Materials Project"], "adds_to_formation_energy_eV": 0.43}}, "structure": {"cell": {"a": 6.26, "b": 10.628, "c": 10.673}, "sites": [["Ga", "8l", 0.0017, 0.2622, 0], ["Sn", "4a", 0, 0, 0.25], ["Se", "8k", 0.25, 0.25, 0.1736], ["Se", "8l", 0.2325, 0.9227, 0]], "relaxed_in": "r²SCAN+rVV10", "starting_structure": "a calculated one from the Alexandria database"}, "ground_state": {"method": "r²SCAN+rVV10", "program": "our DFT code", "energy_above_hull_meV_per_atom": 38, "magnetic_order": "none"}, "notes_on_the_results": {"notes": ["The perfect crystal gains by a distortion that a defect or a carrier set off in another calculation, so it is probably unstable at 0 K, and these numbers are for the undistorted form.", "Charges from +2 to 0 were calculated, in a supercell of 56 atoms whose images lie 12.3 Å apart. There, at one mean-value k-point, away from Γ, VASP relaxed nine defect structures with PBEsol, and then, with r²SCAN+rVV10, the best at each charge that the defect held. A relaxation stops, often at its first step in the second functional, once it is predicted to gain under 4 meV more in the first or 8 meV in the second, and that gain is counted. One that runs out of steps may have up to 50 meV left. The size correction (after Kumagai and Oba) uses a static permittivity taken as 75 to over 200 by axis. In our DFT code's perturbation theory with r²SCAN a polar vibration is imaginary, at 39i cm⁻¹, so the crystal has no static permittivity of its own, and that vibration is taken as real and very soft. Of two sites it is on the one that is lowest at a charge of +2, by 0.10 eV in PBEsol. Its other charges were started only there, and on another site its levels may differ.", "Aligned by the mean electrostatic potential, HSE06's valence-band top lies 0.18 eV below r²SCAN+rVV10's, and its conduction-band bottom 0.22 eV above r²SCAN+rVV10's, whose gap is 1.62 eV with the supercell's settings. These values leave out spin–orbit coupling, which narrows the ground state's gap by 0.03 eV. Unless it is said below, a deep level stays put while those edges move, so its depth changes by that edge's shift.", "The level (+2/0) takes more than one electron at once (negative U), and there the charge +1 lies 1.08 eV higher.", "At a charge of +2, one Ga atom nearby moves 1.1 Å away from the site, and then has 4 Se at 2.34 to 2.58 Å, while one other Ga atom moves 0.6 Å away from the site. At a charge of 0, its 2 nearest Ga (at first 2.40 to 2.45 Å away) move by 0.3 to 0.5 Å inwards.", "These energies put the crystal 38 meV per atom above its competing phases of other formulas, so it is taken as level with them, which narrows the chemical potentials' range or fixes them.", "No run was made at a negative charge, since the search stops where PBEsol shows no level of the defect's own for more electrons, so such a state isn't ruled out. Not every starting structure settled in the search for a distortion that traps an electron at a charge of +2, so a lower state at a charge of +1 may have been missed.", "These further numbers aren't settled. At a charge of +1 the search for a trapped electron found one that is bound by 0.86 eV, but its level reached the gap's other edge, where this method can't follow it. The distortion that traps the electron costs 0.90 eV, so that its light would peak at 0.26 eV.", "With the Fermi level at the valence-band top, the formation energy is 1.72 eV at a charge of +1. By these runs that charge is never stable.", "With the Fermi level less than 0.08 eV above the valence-band top its energy is below zero, so it would form until it had pushed the Fermi level back."]}, "run_times": {"this_property": ["Our DFT code, r²SCAN single point, 2 runs (14 atoms): 9 s (32 k-points) and 16 s (108 k-points) on 4 vCPUs (AMD EPYC).", "Our DFT code, r²SCAN single point with band energies (14 atoms, 32 k-points, bands at 55 k-points): 11 s on 16 vCPUs (AMD EPYC).", "Our DFT code, r²SCAN single point with band energies, 2 runs (14 atoms): 22 s (75 k-points, bands at 4 k-points) and 31 s (32 k-points, bands at 32 k-points) on 4 vCPUs.", "Our DFT code, HSE06 single point with band energies (14 atoms, 32 k-points, bands at 4 k-points): 2.0 min on 16 vCPUs (AMD EPYC).", "Our DFT code, r²SCAN DFPT Γ-point phonons, permittivity and Born charges with their ground state (14 atoms, 48 k-points, 144-point k-mesh for the density and further k-points of its own for the field's response): 2.0 min on 16 vCPUs (AMD EPYC).", "pydefect, finite-size charge corrections, 10 runs: 2 to 3 s each on 4 vCPUs (AMD EPYC), summing to 28 s.", "Its runs, timed or not, include those on the perfect crystal, and any on an element, but not those behind its hull of competing phases."]}}